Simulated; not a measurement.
{"formula": "Eu8(CN)(CN2)3I9", "space_group": "P3m1", "property": "relaxed structure and formation energy", "method": {"name": "r²SCAN+rVV10", "program": "our DFT code"}, "notes": ["A learned potential took the relaxation's first steps, and DFT finished it. No distortion of lower symmetry was looked for, except any that an order of spins or orbitals brings, so the crystal may be unstable against one.", "The values with spin–orbit coupling rest on a further run, with no atom moved and the spins started along c. All the others leave it out. In our tests on six compounds, our DFT code and VASP differed by 0.01 eV per atom on average in the coupling's effect on the formation energy.", "The hull is built from a list of measured and predicted phases of these elements, in the same method. Most of those were relaxed by a learned potential and then loosely by DFT, which in a few left the potential's cell as it was.", "A label such as Eu1 counts that element's sites, in the structure's order.", "Our list of phases has no other structure of this formula, so none was compared.", "r²SCAN can make the volume of a compound of divalent Eu 5% too small.", "With spin–orbit coupling a gap in r²SCAN+rVV10 is usually too narrow, so it needn't be nearer the real one than the gap without.", "r²SCAN+rVV10 can choose the wrong magnetic order, or give one to a crystal that really has none."], "caution": "Some of these results are doubtful; see the notes after them.", "values": {"formation_energy_eV_per_atom": -1.382, "energy_above_hull_meV_per_atom": 4, "cohesive_energy_eV_per_atom": 4.83, "band_gap_eV": 0.72, "gap_is_direct": false, "least_direct_gap_eV": 0.73, "density_g_per_cm3": 5.63, "volume_Å3_per_atom": 26.36, "magnetic_order": "ferromagnetic", "kind_of_order_is_decided_in_this_method": true, "net_moment_μB_per_formula_unit": 56.0, "formation_energy_with_spin_orbit_eV_per_atom": -1.37, "band_gap_with_spin_orbit_eV": 0.43, "dimensions_of_bonding": 3, "is_polar": true, "nearest_neighbours_Å": {"C–N": 1.18, "Eu–N": 2.52, "Eu–I": 3.3}, "neighbours": {"Eu1": "3 N at 2.52 Å, 1 C at 2.53 Å and 3 I at 3.53 Å [3 more C at 3.25 Å]", "Eu2": "3 N at 2.58 Å and 6 I (3 at 3.34 and 3 at 3.70 Å) [EuN₃I₆ tricapped trigonal prism]", "Eu3": "2 N at 2.57 Å (79° apart) and 5 I (3 at 3.30 and 2 at 3.34 Å)", "Eu4": "3 N (1 at 2.55 and 2 at 2.63 Å) and 5 I (2 at 3.31 and 3 at 3.65 Å) [1 more I at 4.32 Å]", "C1": "1 N at 1.18 Å and 1 Eu at 2.53 Å", "C2": "2 N at 1.23 Å (179° apart)", "N1, N2 and N3": "1 C at 1.18 to 1.23 Å and 3 Eu at 2.52 to 2.63 Å", "I1": "5 Eu (3 at 3.34 and 2 at 3.65 Å)", "I2": "4 Eu (1 at 3.30, 2 at 3.31 and 1 at 3.70 Å)", "I3": "4 Eu (2 at 3.30, 1 at 3.53 and 1 at 3.65 Å)"}, "shortest_distances_of_other_pairs_Å": {"Eu–Eu": 3.9}, "lowest_mixture_of_other_formulas": [{"formula": "Eu2(CN2)I2", "space_group": "C2/m", "share_of_atoms": 0.875, "formation_energy_eV_per_atom": -1.358, "structure_is_by_analogy": true}, {"formula": "EuI2", "space_group": "Pnma", "share_of_atoms": 0.107, "formation_energy_eV_per_atom": -1.856, "structure_is_from": "the Materials Project"}, {"formula": "C", "share_of_atoms": 0.018}], "energy_above_that_mixture_meV_per_atom": 4}, "measured": ["Measured: volume 27.12 Å³/atom (293 K, diffraction)."], "structure": {"cell": {"a": 10.502, "c": 7.726}, "sites": [["Eu", "1a", 0, 0, 0], ["Eu", "1b", "1/3", "2/3", 0.3137], ["Eu", "3d", 0.4678, 0.5322, 0.9165], ["Eu", "3d", 0.8693, 0.1307, 0.3998], ["C", "1a", 0, 0, 0.672], ["C", "3d", 0.1677, 0.8323, 0.1464], ["N", "1a", 0, 0, 0.5192], ["N", "3d", 0.1057, 0.8943, 0.2104], ["N", "3d", 0.2299, 0.7701, 0.0843], ["I", "3d", 0.2027, 0.7973, 0.6171], ["I", "3d", 0.5366, 0.4634, 0.3112], ["I", "3d", 0.8161, 0.1839, 0.8553]], "relaxed_in": "r²SCAN+rVV10", "before_relaxation": {"source": "a calculated one from the Materials Project", "space_group": "P3m1", "cell": {"a": 10.619, "c": 7.797}, "sites": [["Eu", "1a", 0, 0, 0], ["Eu", "1b", "1/3", "2/3", 0.3231], ["Eu", "3d", 0.469, 0.531, 0.9242], ["Eu", "3d", 0.8678, 0.1322, 0.3944], ["C", "1a", 0, 0, 0.6725], ["C", "3d", 0.1675, 0.8325, 0.1507], ["N", "1a", 0, 0, 0.5202], ["N", "3d", 0.1049, 0.8951, 0.2101], ["N", "3d", 0.2302, 0.7698, 0.0919], ["I", "3d", 0.2025, 0.7975, 0.6247], ["I", "3d", 0.5365, 0.4635, 0.3197], ["I", "3d", 0.8155, 0.1845, 0.8623]]}}, "notes_on_the_results": {"notes": ["Through its 2 to 3 N and 3 to 6 I, each Eu shares faces with 0 to 3 Eu, edges with 3 to 9 Eu, and corners with 0 to 9 Eu. That count leaves out C.", "The formation energy is relative to distorted bcc Eu (antiferromagnetic in r²SCAN+rVV10), graphite, N₂ molecules and solid I₂.", "The relaxed crystal is itself among the listed phases, one from the Materials Project, and the Materials Project or the COD lists a sample in its space group.", "The band gap is indirect, from H to A. Both edges of the gap belong to the majority spin. The least direct gap within one spin lies at A. r²SCAN puts europium's filled 4f states too high, so the real gap may be much wider than r²SCAN's.", "Its band edges weren't searched for again with spin–orbit coupling, so its gap with that may be too wide."], "on_the_method": {"known_error": "On compounds with a large volume per atom in our tests, it missed measured formation enthalpies by 0.06 eV per atom and volumes by 1.7% on average. Its competing phases and elements may have used any of our builds. Put on one zero, their energies agreed within 0.13 meV per atom in nine of ten, but about one magnetic run in fifty ended in another state."}}, "run_times": {"relaxation_and_ground_state": ["The learned potential PET-OMat, first guess at the structure, which DFT may not use (28 atoms): 9 s on 4 vCPUs (AMD EPYC).", "Our DFT code, r²SCAN+rVV10 single point, 55 runs (spin-polarised): from 21 s (28 atoms, 36 k-points, light settings) to 90 s (28 atoms, 72 k-points) on 16 vCPUs (AMD EPYC), summing to 39 min.", "Our DFT code, r²SCAN+rVV10 relaxation (28 atoms, 36 k-points, spin-polarised, 5 steps): 65 s on 16 vCPUs (AMD EPYC).", "Our DFT code, r²SCAN+rVV10 single point with band energies, 4 runs (28 atoms, spin-polarised): from 59 s (36 k-points, bands at 13 k-points) to 3.2 min (72 k-points, bands at 58 k-points) on 16 vCPUs (AMD EPYC), summing to 8.4 min.", "Our DFT code, r²SCAN+rVV10+SOC single point with band energies (28 atoms, 36 k-points, bands at 13 k-points): 2.0 min on 16 vCPUs (AMD EPYC).", "Together these used 13 vCPU-hours."]}}